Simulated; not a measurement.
{"property": "adsorption energy", "adsorbate": "Si2H6", "adsorbate_name": "disilane", "adsorbate_formula": "H6Si2", "surface": "bare monoclinic HfO₂(-111)", "series": ["Adsorption of Si2H6 on bare oxides, changing the oxide", "Adsorption of Si2H6 on monoclinic HfO₂(-111), changing how the surface is ended"], "definition": "The energy of the slab with one adsorbate, less those of the relaxed clean slab and the free adsorbate, so that a negative one means binding. It has no zero-point, thermal or spin–orbit term.", "method": "Plane-wave PAW DFT, with a dipole correction and Gaussian smearing of 0.01 eV, extrapolated to none. r²SCAN+rVV10 relaxed the slabs at a cutoff of 570 eV with the Γ point. rev-vdW-DF2, RPBE-D3, HSE06-D3 and ωB97M-V are self-consistent single points on those structures, at 510 eV (570 for ωB97M-V). D3 is the dftd3 library's, with zero damping for RPBE and Becke–Johnson damping for HSE06. The free adsorbate is in a box, at Γ. The DFT code's cutoffs are the middle of a smooth edge, and its single points have its search for lower electronic states. The slab's runs have no spin, and that with the adsorbate was tested for a magnetic state.", "slab": "The slab was cut from the bulk crystal, with 3 trilayers, of which the lowest is held. Its back is bare and relaxed. Its cell has 72 O and 36 Hf, and one adsorbate on one side, which is 0.76 per nm².", "search": "The learned potential PET-MAD with D3 proposed poses from 80 starts and 48 further moves, and a second search proposed other sites for a product. DFT took a few steps in 11 trials, and went on to relax 3. The search was for the whole molecule, and didn't look for its reactions, whose products may lie much lower. Starts were put in contact, so a barrier may lie between the gas and a structure here.", "known_errors": "Against 25 measured energies of small molecules on bare MgO, TiO₂ and ZnO, r²SCAN+rVV10 passed our check. It missed them by 0.12 eV on average (20% of their mean), always binding too strongly, and changes between like cases by 0.08 eV (23%). The other methods' errors in the energies were 9% in rev-vdW-DF2, 17% in RPBE-D3, 24% in HSE06-D3 and 19% in ωB97M-V. None of those adsorbates had Si, so this case counts as unchecked. In 76 adsorptions of molecules on silicon and, less often, its oxide and nitride, mostly weak ones, the mean differences from our values corrected to CCSD(T) were 8% (0.05 eV) for r²SCAN+rVV10, 10% for rev-vdW-DF2, 12% for ωB97M-V, 15% for RPBE-D3 and 17% for HSE06-D3. In 70 random cases, two searches that were at least as thorough as this one differed by over 0.05 eV in five (by up to 1.2 eV, or about 50%), and in a sixth only one of them found a minimum with the molecule whole. So a lower structure is missed in a few per cent or more. In 25 cases, 1.3 to 2 times the area moved the energy by 0.02 eV on average (1%), and 0.19 at most. In 27 cases on nine crystalline faces, a slab half as thick again moved it by 0.01 eV on average (1%) and 0.08 at most, but on rutile TiO₂(110) the thickness moved it by up to 0.3 eV (12%).", "adsorption_energy_eV": {"r²SCAN+rVV10": -1.13, "rev-vdW-DF2": -0.82, "RPBE-D3": -0.61, "HSE06-D3": -1.35, "ωB97M-V": -1.14}, "agreement": "The 5 functionals agree on the sign. They span 0.74 eV, or 65% of r²SCAN+rVV10's value.", "lower_product_from_another_start": {"about": "So in r²SCAN+rVV10 the whole adsorbate is at best metastable. The barrier to this wasn't calculated and may be high, and other products may lie lower.", "binding": "It is split into SiH3 (bonded to the surface's O) and SiH3 (bonded to the surface's Hf). Within the adsorbate 1 Si–Si bond opened.", "energy_from_the_same_zero_eV": {"r²SCAN+rVV10": -1.45, "rev-vdW-DF2": -1.15, "RPBE-D3": -0.93, "HSE06-D3": -1.65, "ωB97M-V": -1.61}}, "log10_of_the_desorption_rate_per_s": {"about": "Only an estimate, which takes the binding energy for the barrier. Its prefactor of 1e15 per second is assumed, and could be off by two or three powers of ten. Each 0.1 eV of error in the energy is about another, and r²SCAN+rVV10 mostly binds too strongly, so the true rate is probably higher, and may lie outside the range. A reaction may come first.", "150 °C": {"r²SCAN+rVV10": 2, "range_over_the_functionals": [-1, 8]}, "300 °C": {"r²SCAN+rVV10": 5, "range_over_the_functionals": [3, 10]}}, "in_r²SCAN+rVV10": {"geometry": {"about": "A bond here is a distance within 0.4 Å of the sum of two covalent radii, or 0.3 Å with H.", "binding": "1 of its Si is bonded to 1 O of the surface; 3 of its H are each bonded to 1 Hf of the surface.", "bonds_to_the_surface": {"adsorbate Si (which had bonds to 3 H and 1 Si) to surface O (which had bonds to 2 Hf)": {"ang": [1.72], "bond_index_ICOBI": [0.57]}, "adsorbate H (which had bonds to 1 Si) to surface Hf (which had bonds to 6 O)": {"ang": [2.06, 2.17, 2.2], "bond_index_ICOBI": [0.28, 0.2, 0.13]}}, "height_of_its_lowest_Si_over_the_outermost_O_ang": 1.15, "its_most_changed_bonds_free_and_adsorbed_ang": {"Si–H": [[1.485, 1.647], [1.485, 1.583], [1.485, 1.522], [1.485, 1.492]], "Si–Si": [[2.335, 2.396]]}, "largest_move_in_the_slab_but_for_H_ang": {"O": 0.25}, "shortest_distance_to_its_periodic_images_ang": 8.11}, "parts_of_the_energy_eV": {"straining_the_slab": 0.98, "straining_the_adsorbate": 1.6, "joining_the_two_in_those_shapes": -3.71}, "rVV10's_term_within_the_whole_eV": -0.4, "bader_charges_e": {"warning": "Some basins in these runs were ill defined or lay off the nuclei, so these charges are less sure than usual.", "net_on_the_adsorbate's_atoms": 0.18, "at_its_closest_bonds_before_and_after": {"adsorbate Si (which had bonds to 3 H and 1 Si)": [2.05, 2.66], "surface O (which had bonds to 2 Hf)": [-1.25, -1.5], "adsorbate H (which had bonds to 1 Si)": [-0.68, -0.67], "surface Hf (which had bonds to 6 O)": [2.69, 2.68]}}, "dipole_of_the_free_adsorbate_debye": 0.0, "shift_of_the_vacuum_level_on_adsorption_eV": 0.2, "other_relaxed_structures": [{"binding": "Its H is near enough to the surface's Hf for a long or partial bond.", "closest_bonds": ["adsorbate H (which had bonds to 1 Si) to surface Hf (which had bonds to 6 O), 2.36 Å"], "energy_from_the_same_zero_eV": -0.72}], "structure": {"about": "In Å, from the slab's nearest atom, with z along the outward normal.", "cell_ang": [[11.87, 0.0, 0.0], [-4.945, 11.033, 0.0], [0.0, 0.0, 30.0]], "adsorbate": ["Si -0.51 3.45 2.00", "H 0.62 4.39 2.24", "H -1.39 4.26 1.06", "H -1.36 3.41 3.21", "Si 0.04 1.28 1.14", "H 1.38 1.86 0.53", "H -1.60 1.09 1.09", "H 0.46 0.60 2.40"], "nearest_atoms_of_the_slab": ["O 0.00 0.00 0.00", "Hf -1.85 0.72 -0.93", "Hf 1.48 2.88 -1.38", "Hf -1.69 4.14 -1.12", "O 3.45 2.51 -0.64", "O -0.52 2.33 -1.11", "O -2.92 2.59 -0.52", "O -2.28 6.25 -0.56", "O 1.91 0.91 -1.97", "O 0.36 4.66 -1.09", "O -2.92 -1.15 -0.54", "Hf 3.95 0.47 -1.17", "O 2.75 -1.08 -0.47", "Hf 0.95 -1.01 -1.53", "O 0.47 7.19 0.00", "O -3.70 4.62 -1.94", "O -3.57 0.78 -2.17", "O -0.82 -0.18 -2.45"]}}, "orbital_levels_from_the_vacuum_eV": {"about": "A thin slab's edges differ from a thick crystal's, and may be those of either face. An empty level within 1.2 eV of the vacuum is left out.", "r²SCAN+rVV10": {"clean_slab_over_the_whole_zone": {"highest_filled": -6.84, "lowest_empty": -2.36}, "free_adsorbate": {"highest_filled": -7.5}, "clean_slab_on_the_mesh": {"highest_filled": -6.86, "lowest_empty": -2.3}, "with_the_adsorbate_on_the_mesh": {"highest_filled": -6.1, "lowest_empty": -2.53, "shares_of_those_on_the_adsorbate": [0.84, 0.06]}}, "HSE06": {"clean_slab_over_the_whole_zone": {"highest_filled": -7.52, "lowest_empty": -1.91}, "free_adsorbate": {"highest_filled": -8.0}, "with_the_adsorbate_on_the_mesh": {"highest_filled": -6.51, "lowest_empty": -2.1, "shares_of_those_on_the_adsorbate": [0.86, 0.11]}}}, "runs_below": "They are those on the slab with its adsorbate, and any that ran out of memory. The references' had like inputs, and are left out with their warnings. The first steps were stopped after six on purpose, which the DFT code can call a failure.", "run_times": ["search for poses with the learned potential PET-MAD-S 1.6.0 and D3 (116 atoms): 1,460 s on 16 vCPUs (AMD EPYC).", "r²SCAN+rVV10 first steps from several poses in the DFT code, 4 runs (116 atoms): 144 to 757 s each on 8 vCPUs (AMD EPYC, Intel Xeon).", "r²SCAN+rVV10 relaxation, 2 runs (116 atoms): 231 to 713 s each on 8 vCPUs (AMD EPYC).", "relaxations with a learned potential, and not DFT (116 atoms): 22 s on one shared H100.", "run in the DFT code that needed more memory, 3 runs: 241 to 358 s each on 8 vCPUs (AMD EPYC).", "r²SCAN+rVV10 single point, 3 runs (116 atoms): 122 to 383 s each on 16 vCPUs (AMD EPYC).", "rev-vdW-DF2 and RPBE single points, 2 runs (116 atoms): 79 s each on 8 vCPUs (AMD EPYC).", "HSE06 single point, 2 runs (116 atoms): 16 to 23 s each on one H200.", "ωB97M-V single point, 2 runs (116 atoms): 29 to 32 s each on one H200."]}